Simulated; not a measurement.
{"formula": "La2MgPdO6", "space_group": "R-3", "property": "electric field gradients and quadrupole couplings", "method": {"name": "r²SCAN", "program": "dft", "known_error": "In our tests on 74 crystals, 83 quadrupole couplings of various elements lay typically 10% from the measured ones, and within 25% four times in five, though small ones can be far off."}, "notes": ["The gradients are for atoms at rest. Vzz is the tensor's principal value of largest size. A coupling is the size of eQVzz/h, for the isotope's tabulated quadrupole moment Q (Stone, IAEA, INDC(NDS)-0833, 2021).", "The remaining notes are on the crystal's structure and ground state.", "In our tests on compounds of Rh, Ir, Pd, Pt or Au with oxygen or a halogen, the gap in r²SCAN was typically 30 to 50% narrower than HSE06's, which may itself be too wide."], "values": {"sites": {"La": {"Vzz_1e21_V_per_m2": 10.8, "asymmetry": 0.0, "Vzz_axis": "along c", "isotope": "139La", "quadrupole_coupling_size_MHz": 54.0, "highest_NQR_line_MHz": 11.6}, "Mg": {"Vzz_1e21_V_per_m2": 0.39, "asymmetry": 0.0, "isotope": "25Mg", "quadrupole_coupling_size_MHz": 1.86, "highest_NQR_line_MHz": 0.559}, "Pd": {"Vzz_1e21_V_per_m2": null}, "O": {"Vzz_1e21_V_per_m2": 10.4, "asymmetry": 0.17, "isotope": "17O", "quadrupole_coupling_size_MHz": 6.42, "highest_NQR_line_MHz": 1.92}}}, "structure": {"cell": {"a": 5.637, "c": 13.355}, "sites": [["La", "6c", 0, 0, 0.251], ["Mg", "3a", 0, 0, 0], ["Pd", "3b", 0, 0, 0.5], ["O", "18f", 0.0054, 0.4289, 0.2499]], "relaxed_in": "r²SCAN", "starting_structure": "a calculated one from the Open Quantum Materials Database"}, "ground_state": {"method": "r²SCAN", "program": "dft", "energy_above_hull_meV_per_atom": 7, "magnetic_order": "none"}, "notes_on_the_results": {"notes": ["In 10²¹ V/m², Vzz comes out as −0.22 (asymmetry 0.00) at Pd. That isn't given as a value, since it's what is left of large parts that cancel, on which our codes have disagreed.", "The remaining notes are on the crystal's structure and ground state.", "The crystal lies 7 meV per atom above another structure of this formula, one from Alexandria in space group P2_1/c."]}, "run_times": {"this_property": ["r²SCAN single point with electric field gradients (10 atoms, 7×7×7 k-mesh): 8 s on 4 vCPUs (AMD EPYC)."]}}